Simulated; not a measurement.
{"formula": "C32H24N2O2", "space_group": "C2", "property": "refractive index and optical absorption", "method": {"name": "r²SCAN+rVV10 by independent particles, moved to HSE06's gap, without excitons, local fields, phonons or spin–orbit coupling", "program": "dft", "known_error": "In our tests on three crystals of molecules or rare-gas atoms the refractive index was 6 to 9% too high, partly because their relaxed cells are denser than the measured ones."}, "notes": ["Local fields, which are strong in a molecule or a molecular ion, would lower the index most along its bonds, and can halve the birefringence, though they hardly changed a carbonate's.", "The onsets rest on HSE06's gap, which is too narrow in such crystals, and leave out excitons, which lower a real edge and so take back much of that error, or reverse it. In our two tests, that gap lay 0.3 and 0.4 eV above the measured edge of absorption.", "Coordinates of k are in the reciprocal axes of the conventional cell.", "The remaining notes are on the crystal's structure and ground state.", "In a crystal of molecules, the gap in r²SCAN+rVV10 was typically 35 to 45% narrower than by G₀W₀ in our tests."], "structure": {"cell": {"a": 20.55, "b": 4.755, "c": 14.272, "beta": 123.76}, "sites": [["C", "4c", 0.0162, 0.011, 0.4629], ["C", "4c", 0.0293, 0.9007, 0.2604], ["C", "4c", 0.0297, 0.1494, 0.6449], ["C", "4c", 0.0701, 0.2805, 0.8191], ["C", "4c", 0.0841, 0.3016, 0.9264], ["C", "4c", 0.0851, 0.359, 0.6747], ["C", "4c", 0.1019, 0.0288, 0.2762], ["C", "4c", 0.1106, 0.4486, 0.7845], ["C", "4c", 0.1285, 0.93, 0.2114], ["C", "4c", 0.1382, 0.5, 0.9983], ["C", "4c", 0.1448, 0.2348, 0.3574], ["C", "4c", 0.1632, 0.6546, 0.8586], ["C", "4c", 0.1763, 0.6775, 0.9642], ["C", "4c", 0.1978, 0.0312, 0.2286], ["C", "4c", 0.2138, 0.3381, 0.3739], ["C", "4c", 0.2407, 0.2357, 0.31], ["H", "4c", 0.0055, 0.7982, 0.8218], ["H", "4c", 0.0454, 0.7414, 0.3246], ["H", "4c", 0.0545, 0.1677, 0.953], ["H", "4c", 0.1025, 0.4421, 0.6213], ["H", "4c", 0.0949, 0.7694, 0.1483], ["H", "4c", 0.1249, 0.3131, 0.4088], ["H", "4c", 0.152, 0.5175, 0.0832], ["H", "4c", 0.1931, 0.7927, 0.8337], ["H", "4c", 0.2174, 0.8334, 0.0222], ["H", "4c", 0.205, 0.816, 0.6751], ["H", "4c", 0.2183, 0.9511, 0.1782], ["H", "4c", 0.2469, 0.4978, 0.4373], ["O", "4c", 0.0758, 0.8728, 0.4968], ["N", "4c", 0.0204, 0.1052, 0.7327]], "relaxed_in": "r²SCAN+rVV10", "starting_structure": "a measured one from the Crystallography Open Database"}, "values": {"refractive_index_at_long_wavelengths": 1.87, "electronic_permittivity": 3.48, "refractive_index_at_589_nm": 1.97, "refractive_index_at_589_nm_by_polarisation": {"along b": 1.89, "at 5° from a": 1.9, "nearly perpendicular to the ab plane": 2.11}, "birefringence_at_long_wavelengths": 0.182, "birefringence_at_589_nm": 0.223, "abbe_number": 8.8, "onset_of_direct_absorption_at_1_per_μm_eV": 2.96, "onset_above_band_gap_eV": 0.0, "onset_of_direct_absorption_at_10_per_μm_eV": 3.13, "direct_absorption_at_589_nm_per_μm": 0, "efficiency_of_an_ideal_solar_cell_0.5_μm_thick_by_direct_absorption_percent": 5.1}, "ground_state": {"method": "r²SCAN+rVV10", "program": "dft", "energy_above_hull_meV_per_atom": 196, "magnetic_order": "none"}, "notes_on_the_results": {"notes": ["Every transition is moved up by 0.68 eV, which makes the least direct gap 2.96 eV, as in HSE06. That is also its band gap.", "The transition across r²SCAN+rVV10's least direct gap, at the zone-boundary point k = (1, 0, 0), is weak: its Kane energy 2|p|²/m is 0.31 eV, as a mean over polarisations. The first transition at that point whose mean Kane energy is 1 eV or more lies 1.33 eV higher.", "Some polarisation reaches 1 per μm at 2.96 eV, and at 3.60 eV all of them do, a spread of 0.64 eV. The first polarisation lies at 60° from a and the last at 11° from c, 53° apart.", "Up to 10 eV, the mean ε₂, smoothed by 0.1 eV, has 5 peaks, of which the lowest in energy and the most prominent are 4.3 at 3.8 eV, 3.3 at 4.3 eV, 6.9 at 5.9 eV and 1.5 at 7.3 eV.", "Sunlight (AM1.5G) offers 2.1 mA/cm² above the band gap of 2.96 eV, of which a film 500 nm thick on a mirror, with no reflection at its front, absorbs 2.1. With only the radiative loss of a perfect absorber with that gap, a film's efficiency would be 5.1%.", "The remaining notes are on the crystal's structure and ground state.", "Its volume ends 6% smaller than in the measured structure from which it began. The calculation leaves out thermal and zero-point expansion."]}, "run_times": {"this_property": ["HSE06 single point with band energies (60 atoms, 24 k-points, bands at 3 k-points): 30 s on 32 vCPUs (AMD EPYC).", "r²SCAN+rVV10 single point with independent-particle optics (60 atoms, 36 k-points, 229 bands, k·p interpolation between the k-points): 42 s on 16 vCPUs (AMD EPYC).", "r²SCAN+rVV10 single point with independent-particle optics (60 atoms, 36 k-points, 1 k-point for the optics, 77 empty bands): 42 s on 16 vCPUs (AMD EPYC).", "Together these used 38 vCPU-minutes."]}}